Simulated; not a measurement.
{"formula": "PbVO3Cl", "space_group": "Pnma", "property": "dielectric response", "method": {"name": "r²SCAN perturbation theory for the field, and r²SCAN+rVV10 finite displacements for the vibrations, at 0 K", "program": "dft", "known_error": "In our tests of r²SCAN on salts of Pb or Bi, without spin–orbit coupling, the static permittivity was typically 17% from the measured one and up to 68% (12 crystals), and no electronic permittivity under 10 was compared with a measurement."}, "notes": ["The indices and the reflectance, at normal incidence, hold well below the gap and above the vibrations, and the polarisability is by Clausius and Mossotti's relation. A single permittivity is a mean over directions, and the single index and the reflectance follow from the mean electronic permittivity. The principal indices are listed lowest first, and the birefringence is their spread.", "Tensors have x along a and y in the plane of a and b, and a Born tensor is that of the atom at its site's listed position, with a row for each direction of the field. An element's sites are numbered in the structure's order.", "The listed frequencies are harmonic, at Γ and transverse, with each degenerate set given once. Stability away from Γ wasn't calculated.", "The remaining notes are on the crystal's structure and ground state.", "In our tests on thirteen oxides of pentavalent V, the gap in r²SCAN was from 13% narrower than the measured one to 30% wider, and more often wider."], "caution": "Some of these results are doubtful; see the notes after them.", "structure": {"cell": {"a": 10.026, "b": 5.247, "c": 7.093}, "sites": [["Pb", "4c", 0.1743, 0.25, 0.1051], ["V", "4c", 0.0287, 0.25, 0.5684], ["O", "4c", 0.1404, 0.25, 0.7313], ["O", "8d", 0.0894, 0.0061, 0.3875], ["Cl", "4c", 0.3951, 0.25, 0.4461]], "relaxed_in": "r²SCAN+rVV10", "starting_structure": "a measured one from the Crystallography Open Database"}, "values": {"static_permittivity": 25.4, "electronic_permittivity": 5.21, "ionic_permittivity": 20.2, "refractive_index": 2.28, "principal_refractive_indices": [2.179, 2.21, 2.451], "birefringence": 0.272, "reflectance_below_the_gap": 0.153, "electronic_polarisability_Å3_per_formula_unit": 13.0, "static_permittivity_tensor": [[15.4, 0, 0], [0, 37.2, 0], [0, 0, 23.5]], "electronic_permittivity_tensor": [[4.75, 0, 0], [0, 6.01, 0], [0, 0, 4.89]], "born_charges_e": [{"site": "Pb", "mean": 3.69, "tensor": [[3.46, 0, 0.08], [0, 3.64, 0], [-0.05, 0, 3.96]]}, {"site": "V", "mean": 4.61, "tensor": [[3.52, 0, 0.11], [0, 6.93, 0], [-0.01, 0, 3.37]]}, {"site": "O1", "mean": -1.67, "tensor": [[-1.74, 0, -1.06], [0, -0.77, 0], [-1.17, 0, -2.51]]}, {"site": "O2", "mean": -2.48, "tensor": [[-1.71, -0.46, 0.51], [-1.16, -3.89, -0.34], [0.71, -0.2, -1.84]]}, {"site": "Cl", "mean": -1.66, "tensor": [[-1.82, 0, -0.11], [0, -2.02, 0], [0.09, 0, -1.15]]}], "infrared_active_frequencies_cm-1": [41, 55, 64, 80, 87, 112, 113, 139, 148, 150, 184, 190, 195, 272, 279, 313, 358, 398, 412, 506, 598, 618, 753, 765, 967, 983], "permittivity_that_each_adds": [0.1, 0.62, 5.28, 4.27, 1.91, 0.88, 0.95, 0.12, 0.0, 0.36, 0.26, 0.36, 0.0, 0.01, 0.0, 3.76, 0.02, 0.0, 0.02, 0.61, 0.14, 0.27, 0.06, 0.01, 0.07, 0.08], "other_optical_frequencies_cm-1": [19, 39, 40, 52, 66, 67, 82, 99, 125, 126, 133, 148, 149, 156, 159, 170, 183, 185, 186, 187, 187, 196, 254, 258, 269, 270, 312, 344, 358, 361, 405, 405, 483, 483, 500, 541, 543, 677, 683, 700, 703, 988, 994], "highest_polar_longitudinal_frequency_cm-1": 1012}, "ground_state": {"method": "r²SCAN+rVV10", "program": "dft", "energy_above_hull_meV_per_atom": 0, "magnetic_order": "none"}, "notes_on_the_results": {"notes": ["Light that passes straight through the layers has indices of 2.210 and 2.451, which differ by 0.241.", "For a field straight across the layers the static permittivity is 15.4. Of the 20.2 that the ions add to the mean permittivity, 5.28 comes from the vibration at 64 cm⁻¹ (kinetic energy 38% Pb, 28% V and 27% O), 4.27 from that at 80 cm⁻¹ (31% Pb, 30% O, 28% V and 11% Cl) and 3.76 from that at 313 cm⁻¹ (69% O and 30% V). The lowest vibration that adds 0.1 or more is at 55 cm⁻¹ (91% Pb), and adds 0.62. The polar vibrations' mean frequency, weighted by what each adds and taken over inverse squares, is 87 cm⁻¹.", "The lowest optical vibration's kinetic energy is 71% Pb, 11% O and 11% V, and the highest one's 74% O and 26% V.", "The lowest frequency is too near zero to tell whether the crystal would distort, since for such a vibration a real one under 20 cm⁻¹ can't be told from an imaginary one.", "The structure's symmetry forbids piezoelectricity."]}, "run_times": {"this_property": ["r²SCAN+rVV10 finite-difference Γ-point phonons with their ground state (24 atoms, 54 k-points): 3.2 min on 16 vCPUs (AMD EPYC).", "r²SCAN DFPT permittivity and Born charges with their ground state (24 atoms, 54 k-points, further k-points of its own for the field's response): 14 s on 16 vCPUs (AMD EPYC).", "Together these used 56 vCPU-minutes."]}}